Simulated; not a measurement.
{"formula": "LaCoNi", "space_group": "Imma", "property": "altermagnetism and spin splitting", "method": {"name": "r²SCAN", "program": "dft", "known_error": "Its classing of a given order agreed with a second analysis for all 137 antiferromagnets in our tests, so it is as sure as the calculated order and structure."}, "notes": ["The remaining notes are on the crystal's structure and ground state.", "r²SCAN puts the magnetic metals Cr, Fe and Co too low in energy beside many of their compounds, so one that has been made can seem unstable, most of all where that element is among its competing phases.", "r²SCAN can give a metal moments that are too large, or that the real one lacks, and can choose the wrong order."], "caution": "The crystal's structure or ground state is in some doubt; see the notes after the results.", "values": {"is_altermagnet": false, "largest_spin_moment_within_a_sphere_μB": 1.51, "best_other_order_less_best_altermagnet_meV_per_magnetic_atom": -252}, "structure": {"cell": {"a": 4.865, "b": 5.36, "c": 7.592}, "sites": [["La", "4e", 0, 0.25, 0.6166], ["Co", "4c", 0.25, 0.25, 0.25], ["Ni", "4a", 0, 0, 0]], "relaxed_in": "r²SCAN", "starting_structure": "a guess, made by putting other elements into a known structure and scaling its cell"}, "ground_state": {"method": "r²SCAN", "program": "dft", "energy_above_hull_meV_per_atom": 88, "magnetic_order": "antiferromagnetic"}, "notes_on_the_results": {"notes": ["In the calculated order, spins are parallel out to 2.43 Å, and opposed in half of the Co–Co pairs at 4.65 Å and in none at 4.86 Å. The real crystal's pattern can be another.", "It isn't an altermagnet, since a translation takes one spin's atoms to the other's, which makes the two spins' bands the same at every k-point. Of the orders that were searched, the best altermagnet lies 252 meV per Co higher. That compares the best order of each sort on the structure and k-points of the search's rougher runs, and so leaves out what each gains by relaxing.", "The remaining notes are on the crystal's structure and ground state.", "Another structure of this formula, one from Alexandria in space group Imma too but with its atoms arranged differently, lies 11 meV per atom below the crystal.", "In its magnetic order, a distortion strains the crystal by up to 0.7%, which is averaged out in the structure that is given."]}}